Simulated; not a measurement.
{"material": "amorphous Ge₁₄S₄₇Se₂₃Te₁₆", "nominal_atomic_percent": {"Ge": 14.0, "S": 47.0, "Se": 23.0, "Te": 16.0}, "how_its_cells_were_made": "A learned potential (a NEP) cooled 6 melts of about 100 atoms (starting temperature 1200 K) at 0.7 K/ps, under 0.3 GPa, and another, PET-MAD, annealed them. VASP, in r²SCAN+rVV10 without spin, then relaxed each glass's atoms and volume at 0 K. The melts were cooled under a load, which was chosen to bring six trial glasses near their measured densities. So fast a quench leaves more disorder than a real glass has, and the composition may really crystallise or unmix.", "cell": "Number 2 of 6. One cell's values scatter about the glass's.", "atoms_in_the_cell": {"Ge": 14, "S": 47, "Se": 23, "Te": 16}, "structure": {"method": "A learned potential's quench, last relaxed in r²SCAN+rVV10 by our DFT code.", "cubic_cell_side_angstrom": 14.265, "positions_angstrom": {"Ge": [[6.56, 13.66, 1.31], [14.19, 4.83, 9.72], [12.03, 10.91, 8.75], [0.19, 13.78, 14.26], [7.62, 2.78, 1.21], [13.24, 11.88, 11.71], [2.93, 4.29, 10.38], [5.33, 11.76, 4.11], [1.11, 1.98, 3.29], [4.45, 9.76, 8.34], [14.11, 10.72, 1.79], [11.36, 9.98, 13.99], [3.5, 12.17, 9.78], [12.74, 0.84, 5.26]], "S": [[2.24, 0.15, 2.55], [2.22, 13.83, 9.07], [1.88, 3.63, 2.02], [4.59, 4.92, 13.45], [12.9, 3.0, 9.85], [9.62, 1.14, 5.78], [3.9, 8.76, 6.42], [13.34, 9.2, 0.35], [6.07, 8.71, 9.47], [0.53, 0.48, 6.11], [9.72, 1.92, 1.29], [2.15, 8.64, 0.72], [11.32, 1.95, 6.64], [6.03, 1.4, 0.43], [7.41, 4.46, 7.13], [4.55, 12.35, 11.76], [12.67, 9.8, 6.89], [1.52, 2.21, 5.5], [7.21, 7.27, 2.85], [11.67, 13.12, 4.93], [12.92, 12.96, 8.49], [0.81, 12.08, 12.92], [12.97, 0.99, 13.49], [9.94, 10.19, 1.48], [3.2, 6.63, 3.43], [10.59, 8.57, 2.58], [9.42, 3.45, 9.99], [2.62, 8.94, 13.04], [1.31, 7.4, 3.49], [6.22, 13.41, 11.3], [9.99, 13.42, 6.12], [5.17, 2.65, 3.74], [6.69, 3.83, 3.03], [2.78, 10.0, 9.79], [9.64, 0.02, 2.03], [7.9, 7.87, 4.63], [10.43, 5.04, 2.51], [6.59, 10.81, 5.75], [2.08, 10.5, 1.65], [12.89, 13.72, 10.41], [4.99, 11.93, 8.13], [9.91, 10.46, 8.84], [13.61, 10.2, 3.91], [4.7, 5.54, 9.94], [1.69, 4.07, 8.47], [11.33, 11.92, 12.88], [2.14, 0.49, 0.53]], "Se": [[8.34, 10.07, 4.66], [12.98, 1.93, 3.17], [5.51, 10.44, 2.12], [8.23, 4.51, 13.99], [8.69, 13.06, 0.43], [7.57, 8.07, 7.98], [3.71, 2.26, 11.31], [13.44, 9.96, 10.44], [7.99, 10.7, 12.45], [6.77, 13.62, 3.67], [1.24, 5.36, 11.67], [10.93, 8.04, 12.66], [3.19, 12.31, 4.97], [4.73, 12.23, 0.81], [13.25, 12.89, 1.82], [5.11, 6.7, 0.39], [0.59, 9.83, 7.2], [8.04, 5.86, 8.67], [5.84, 1.71, 5.66], [14.19, 2.86, 13.07], [13.82, 6.08, 3.42], [13.15, 6.71, 8.89], [9.76, 4.89, 4.59]], "Te": [[1.63, 10.02, 4.81], [9.23, 6.86, 1.36], [14.15, 4.44, 0.98], [7.88, 11.88, 10.02], [11.32, 3.58, 11.57], [5.26, 3.31, 7.58], [10.93, 6.82, 5.77], [13.48, 6.01, 6.3], [9.35, 14.13, 9.7], [3.79, 5.16, 5.37], [7.78, 1.92, 10.85], [8.43, 8.29, 12.09], [5.08, 8.69, 13.13], [2.72, 6.76, 7.34], [6.33, 4.84, 11.78], [1.57, 0.91, 10.97]]}}, "density": {"method": "The volume that VASP's r²SCAN+rVV10 gave after the learned potential's quench.", "known_error": "It was about 4% under the measured density in 32 chalcogenide glasses and films.", "g_per_cm3": 3.65}, "thermal_conductivity": {"method": "Calculated by the harmonic theory of Allen and Feldman, in r²SCAN+rVV10 without spin, by our plane-wave PAW DFT code. That relaxed the cell's atoms again at its volume, to 0.003 eV/Å, and found its force constants by perturbation theory, at 300 eV and Γ. They were interpolated to 4×4×4 wavevectors, with the long-ranged forces of the Born charges. A mode's diffusivity sums its couplings to the others by the heat flux, and we gave that sum's delta function a Gaussian's standard deviation of 0.48 meV, which is four spacings of the lower half of the modes. The modes have Bose–Einstein statistics, and the structure is frozen at every temperature. Anharmonicity, the long free paths of sound waves, any electrons' heat and a film's interfaces are left out.", "known_error": "It usually reads low, and it failed its check on changes. For about 35 chalcogenide glasses and films at room temperature, it gave a median of about 0.75 of the measured value, and 0.6 to 1.15 for eight in ten. Most bulk selenides read about 0.7, as did Ge₂Sb₂Te₅, the best-measured film, while one laboratory's films and two Te-rich glasses mostly read high. It followed the changes among bulk Ge–Ga–Se glasses, but among like tellurides it did worse than assuming none. Other temperatures are unchecked, and many such glasses soften or crystallise below 600 K.", "at_300_k_w_per_m_k": 0.145, "along_x_y_and_z_at_300_k_w_per_m_k": [0.129, 0.153, 0.153], "by_temperature_w_per_m_k": {"100 K": 0.13, "150 K": 0.138, "200 K": 0.142, "250 K": 0.144, "300 K": 0.145, "400 K": 0.146, "500 K": 0.147, "600 K": 0.147}}, "dielectric_response": {"method": "Perturbation theory in r²SCAN+rVV10 by our DFT code, on one shifted k-point, with the ions' part from the harmonic modes at Γ. One soft mode can dominate that part in a cell.", "known_error": "These weren't checked against measurements, and defect levels in a quenched cell's gap can inflate them. In 99 chalcogenide cells the electronic constant was a median 6% above that of a method in VASP, and the static one 9%.", "electronic_dielectric_constant": 7.37, "static_dielectric_constant": 14.0, "mean_born_charges_e": {"Ge": 2.61, "S": -0.92, "Se": -0.77, "Te": 1.54}}, "run_times": ["r²SCAN+rVV10 relaxation, perturbation theory with a field and Allen–Feldman sums in our DFT code (100 atoms): 973 s on 16 vCPUs (AMD EPYC)."]}